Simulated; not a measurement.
{"formula": "Sc2Ag3Ga2", "space_group": "Cmmm", "property": "relaxed structure and formation energy", "method": {"name": "r²SCAN", "program": "dft", "known_error": "On alloys and other crystals with few anions or none in our tests, it missed measured formation enthalpies by 0.05 eV per atom and volumes by 1.5% on average. Its competing phases and elements may have used any of our builds. Put on one zero, their energies agreed within 0.13 meV per atom in nine of ten, but about one magnetic run in fifty ended in another state."}, "notes": ["A learned potential took the relaxation's first steps, and DFT finished it. No distortion of lower symmetry was looked for, except any that an order of spins or orbitals brings, so the crystal may be unstable against one.", "The hull is built from a list of measured and predicted phases of these elements, in the same method. Most of those were relaxed by a learned potential and then loosely by DFT, which in a few left the potential's cell as it was.", "In our tests the cohesive energies of 22 transition metals missed by 0.4 eV per atom on average, and a compound carries its elements' errors in proportion.", "The states at the Fermi level are averaged over about 0.1 eV.", "A label such as Ag1 counts that element's sites, in the structure's order.", "The formation energy is relative to hcp Sc (ferromagnetic in r²SCAN, unlike the real metal; the moments lower that metal by about 40 meV per Sc atom), fcc Ag and α-Ga.", "Our list of phases has no other structure of this formula, so none was compared."], "values": {"formation_energy_eV_per_atom": -0.348, "energy_above_hull_meV_per_atom": 60, "cohesive_energy_eV_per_atom": 3.54, "band_gap_eV": 0.0, "states_at_fermi_level_per_eV_per_atom": 0.52, "unenhanced_sommerfeld_coefficient_mJ_per_K2_per_mol_of_atoms": 1.23, "density_g_per_cm3": 7.21, "volume_Å3_per_atom": 18.19, "magnetic_order": "none", "dimensions_of_bonding": 3, "is_polar": false, "nearest_neighbours_Å": {"Ga–Ga": 2.5, "Ag–Ga": 2.67, "Ag–Ag": 2.72, "Sc–Ga": 2.82}, "neighbours": {"Sc": "6 Ga (4 at 2.82 and 2 at 2.94 Å), 5 Ag (1 at 3.01 and 4 at 3.10 Å) and 2 Sc at 3.27 Å", "Ag1": "10 Ag (8 at 2.95 and 2 at 3.27 Å) and 2 Sc at 3.01 Å [cuboctahedron]", "Ag2": "1 Ga at 2.67 Å, 7 Ag (1 at 2.72, 4 at 2.95 and 2 at 3.27 Å) and 4 Sc at 3.10 Å [cuboctahedron]", "Ga": "2 Ga at 2.50 Å, 1 Ag at 2.67 Å and 6 Sc (4 at 2.82 and 2 at 2.94 Å)"}, "lowest_mixture_of_other_formulas": [{"formula": "Sc2AgGa3", "space_group": "P3m1", "share_of_atoms": 0.429, "formation_energy_eV_per_atom": -0.56, "structure_is_by_analogy": true}, {"formula": "ScAg4", "space_group": "I4/m", "share_of_atoms": 0.357, "formation_energy_eV_per_atom": -0.187, "structure_is_from": "the Materials Project"}, {"formula": "ScAgGa", "space_group": "Imm2", "share_of_atoms": 0.214, "formation_energy_eV_per_atom": -0.474, "structure_is_by_analogy": true}], "energy_above_that_mixture_meV_per_atom": 60}, "structure": {"cell": {"a": 4.099, "b": 18.973, "c": 3.274}, "sites": [["Sc", "4i", 0, 0.1586, 0], ["Ag", "2a", 0, 0, 0], ["Ag", "4j", 0, 0.4283, 0.5], ["Ga", "4j", 0, 0.2875, 0.5]], "relaxed_in": "r²SCAN", "before_relaxation": {"source": "a calculated one from the Alexandria database", "space_group": "Cmmm", "cell": {"a": 4.156, "b": 19.383, "c": 3.225}, "sites": [["Sc", "4i", 0, 0.1574, 0], ["Ag", "2a", 0, 0, 0], ["Ag", "4j", 0, 0.4278, 0.5], ["Ga", "4j", 0, 0.2871, 0.5]]}}, "notes_on_the_results": {"notes": ["No lower state came from starting with parallel or opposed spins."]}, "run_times": {"relaxation_and_ground_state": ["The learned potential PET-MAD, first guess at the structure, which DFT may not use (7 atoms): 18 s on 4 vCPUs (AMD EPYC).", "r²SCAN single point, 9 runs: from 8 s (7 atoms, 240 k-points, light settings) to 30 s (14 atoms, 120 k-points, spin-polarised, light settings) on 4 vCPUs (AMD EPYC), summing to 2.8 min.", "r²SCAN single point, 2 runs (14 atoms, 120 k-points, spin-polarised, light settings): 15 s each on 16 vCPUs (AMD EPYC).", "r²SCAN relaxation (7 atoms, 280 k-points, 5 steps): 21 s on 4 vCPUs (AMD EPYC).", "r²SCAN relaxation (7 atoms, 704 k-points, 4 steps): 11 s on 16 vCPUs (AMD EPYC).", "r²SCAN single point with band energies (7 atoms, 400 k-points, bands at 304 k-points): 10 s on 16 vCPUs (AMD EPYC).", "Together these used 27 vCPU-minutes."]}}